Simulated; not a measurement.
{"material": "amorphous Si₅₁H₄₉ at 1.983 g/cm³", "nominal_atomic_percent": {"H": 49.0, "Si": 51.0}, "how_its_cells_were_made": "Learned potentials (NEPs) cooled 6 melts of about 151 atoms (starting temperature 1900 to 2100 K) at 4.2 to 4.6 K/ps, at the stated density. Of several coolings of each, the amorphous one of lowest energy was annealed by the learned potential PET-MAD. The amorphous ones were 6 from NEP89. VASP, in r²SCAN+rVV10 without spin, then relaxed each glass's atoms at 0 K. Springs hindered gas molecules from forming while it was hot. The density is an input. So fast a quench leaves far more dangling bonds than a real film has, and the composition may really crystallise or unmix.", "cell": "Number 6 of 6. One cell's values scatter about the glass's.", "atoms_in_the_cell": {"H": 74, "Si": 77}, "structure": {"method": "A learned potential's quench, last relaxed in r²SCAN+rVV10 by our DFT code.", "cubic_cell_side_angstrom": 12.327, "positions_angstrom": {"H": [[11.13, 0.53, 5.58], [10.66, 11.12, 9.55], [7.44, 4.33, 7.82], [6.22, 1.28, 5.69], [4.65, 8.29, 6.9], [11.38, 0.4, 8.65], [0.05, 9.08, 9.24], [2.93, 9.07, 7.76], [0.39, 9.16, 3.78], [5.77, 2.96, 1.78], [10.52, 12.03, 2.39], [0.85, 9.77, 12.15], [9.63, 0.4, 6.6], [11.67, 2.07, 7.28], [6.0, 2.25, 7.93], [11.3, 11.08, 7.32], [3.9, 1.38, 9.08], [10.79, 10.08, 1.83], [7.93, 1.88, 11.05], [10.2, 11.05, 5.19], [8.55, 11.13, 12.1], [3.58, 4.52, 6.14], [7.38, 7.91, 3.79], [5.69, 7.18, 5.31], [11.11, 3.85, 3.14], [2.17, 11.06, 6.72], [8.01, 7.55, 9.69], [9.0, 12.13, 8.83], [3.42, 6.43, 7.3], [0.79, 3.6, 6.72], [9.05, 11.0, 1.53], [5.17, 5.03, 7.91], [7.47, 0.89, 7.4], [9.47, 9.33, 8.55], [6.61, 11.15, 1.16], [7.79, 0.6, 0.52], [7.34, 3.96, 1.28], [1.42, 2.71, 8.46], [6.06, 5.25, 2.23], [6.87, 1.01, 9.3], [2.86, 2.97, 7.52], [9.33, 8.88, 0.39], [7.77, 5.27, 3.42], [0.12, 10.9, 2.17], [0.29, 7.71, 11.11], [3.39, 10.44, 11.56], [3.32, 4.43, 8.66], [7.82, 7.38, 5.58], [10.0, 8.32, 4.13], [9.25, 7.46, 11.28], [9.37, 6.3, 3.01], [4.81, 3.26, 9.67], [6.94, 9.08, 1.78], [12.11, 0.76, 3.73], [10.73, 11.47, 11.89], [5.42, 3.5, 6.02], [10.09, 6.11, 0.73], [8.57, 2.22, 8.7], [6.74, 10.38, 3.53], [11.34, 2.86, 5.08], [9.04, 10.12, 3.74], [11.31, 6.4, 10.9], [0.53, 0.23, 7.42], [6.2, 5.38, 5.22], [1.31, 10.67, 10.33], [10.1, 7.16, 8.99], [10.48, 9.12, 10.74], [5.47, 0.07, 7.54], [2.53, 7.89, 10.81], [8.08, 6.9, 0.65], [8.19, 2.23, 6.23], [9.41, 5.73, 7.38], [10.87, 7.16, 5.74], [5.29, 11.55, 9.61]], "Si": [[10.39, 7.39, 3.05], [4.27, 7.64, 5.58], [4.3, 10.25, 0.42], [5.27, 0.75, 3.41], [3.33, 5.03, 11.62], [3.15, 1.7, 6.81], [6.28, 8.32, 2.89], [2.08, 1.0, 1.45], [7.91, 10.86, 4.34], [3.44, 4.32, 3.19], [8.22, 8.2, 6.75], [5.44, 6.5, 1.72], [1.22, 2.39, 9.89], [6.99, 4.45, 4.38], [7.05, 7.46, 8.56], [8.79, 1.68, 12.25], [11.39, 1.5, 9.63], [5.22, 11.07, 6.91], [7.83, 11.8, 1.68], [1.82, 2.73, 3.09], [9.96, 6.58, 10.34], [3.14, 1.06, 10.34], [6.79, 5.05, 10.8], [7.62, 0.67, 3.57], [9.28, 2.29, 3.47], [10.57, 8.18, 6.77], [12.27, 1.65, 0.71], [3.97, 9.91, 8.51], [4.34, 0.22, 1.27], [0.01, 4.84, 6.89], [10.57, 8.76, 1.19], [1.16, 4.51, 10.84], [6.5, 5.26, 8.5], [4.4, 9.25, 3.86], [5.39, 3.11, 3.22], [3.19, 5.54, 5.13], [4.32, 11.39, 4.77], [5.0, 1.34, 11.74], [2.86, 5.84, 8.53], [0.12, 8.03, 8.18], [10.78, 0.61, 11.66], [8.73, 3.37, 5.45], [3.27, 5.82, 1.43], [2.5, 11.29, 9.69], [7.44, 10.37, 6.54], [0.79, 9.81, 5.08], [5.27, 8.45, 9.67], [6.32, 0.06, 10.29], [11.14, 10.31, 6.06], [8.54, 12.21, 7.43], [5.39, 2.13, 6.58], [9.73, 10.02, 9.83], [0.22, 6.52, 3.3], [1.95, 12.19, 7.65], [12.21, 3.94, 0.36], [3.62, 6.98, 10.36], [9.03, 4.52, 10.6], [6.78, 6.93, 12.24], [1.74, 8.25, 6.49], [0.6, 5.84, 8.91], [0.14, 4.29, 2.64], [0.28, 8.41, 0.08], [1.55, 11.26, 2.3], [9.77, 3.07, 8.95], [1.66, 7.46, 1.72], [2.04, 11.66, 4.5], [10.07, 4.67, 0.32], [11.11, 1.03, 2.67], [6.17, 9.13, 11.67], [1.72, 1.56, 5.05], [1.03, 6.32, 5.43], [11.92, 1.75, 5.87], [2.92, 9.38, 2.09], [10.07, 4.44, 7.04], [5.07, 3.56, 11.11], [8.67, 3.36, 1.51], [7.78, 10.66, 10.94]]}}, "density": {"method": "It's an input.", "g_per_cm3": 1.98}, "pressure": {"method": "The static pressure at that density, in r²SCAN+rVV10 by our DFT code.", "known_error": "It was within 1.5 GPa of VASP's in 19 films. It depends on the quench, and isn't a prediction of a deposited film's stress.", "gpa": 6.0}, "thermal_conductivity": {"method": "Calculated by the harmonic theory of Allen and Feldman, in r²SCAN+rVV10 without spin, by our plane-wave PAW DFT code. That relaxed the cell's atoms again at its volume, to 0.003 eV/Å, and found its force constants by perturbation theory, at 500 eV and the k-point (¼, ¼, ¼). They were interpolated to 4×4×4 wavevectors, with the long-ranged forces of the Born charges. A mode's diffusivity sums its couplings to the others by the heat flux, and we gave that sum's delta function a Gaussian's standard deviation of 1.1 meV, which is four spacings of the lower half of the modes. The modes have Bose–Einstein statistics, and the structure is frozen at every temperature. Anharmonicity, the long free paths of sound waves, any electrons' heat and a film's interfaces are left out.", "known_error": "It failed its check, and can read far too low. For 17 films of silicon nitride, silicon and carbon at room temperature, it gave a median 0.7 of the measured value, and 0.4 to 1.0 for eight in ten. It told them apart no better than one constant does. Hydrogenated silicon came out at a third of the measured value, and a bulk diamond-like carbon at under a tenth. Three carbon films read 0.8 to 1.5 at room temperature, and 0.4 to 0.9 at 100 K.", "at_300_k_w_per_m_k": 0.567, "along_x_y_and_z_at_300_k_w_per_m_k": [0.564, 0.599, 0.537], "by_temperature_w_per_m_k": {"100 K": 0.333, "150 K": 0.426, "200 K": 0.489, "250 K": 0.535, "300 K": 0.567, "400 K": 0.606, "500 K": 0.629, "600 K": 0.642}}, "dielectric_response": {"method": "Perturbation theory in r²SCAN+rVV10 by our DFT code, on a shifted 2×2×2 mesh, with the ions' part from the harmonic modes at Γ. One soft mode can dominate that part in a cell.", "known_error": "These weren't checked against measurements, and defect levels in a quenched cell's gap can inflate them. In 16 cells the electronic constant was a median 7% above that of a method in VASP, and the static one 11%.", "electronic_dielectric_constant": 8.92, "static_dielectric_constant": 11.1, "mean_born_charges_e": {"H": -0.56, "Si": 0.54}}, "run_times": ["r²SCAN+rVV10 relaxation, perturbation theory with a field and Allen–Feldman sums in our DFT code (151 atoms): 2,330 s on 16 vCPUs (AMD EPYC)."]}